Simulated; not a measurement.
{"fragment": "CH3C(CH2)CH3", "formula": "C4H8", "face": "RhAl(110)", "about": "Part of a network of reactions for the thermal atomic layer deposition of RhAl on itself. The slab was cut from the crystal at rev-vdW-DF2's lattice (a = 2.990 Å), and is 6.4 Å thick, with its lowest 50% of atoms held and Al and Rh outermost. In rev-vdW-DF2 it had the lowest surface energy of 8 endings of 5 low-index faces that aren't polar, each in its smallest cell, at chemical potentials midway between those of the film's equilibria with its two neighbouring solids. In rev-vdW-DF2's tests of this slab with Cl, CO and an adatom, a finer k-mesh than the energies' moved an energy of adsorption by up to 0.04 eV (2.3%), a wider cell (where the site was the same) by 0.009 eV (0.5%), and more held layers by 0.06 eV (3.7%), where the percentages are of those energies' mean size.", "method": "Plane-wave PAW DFT. rev-vdW-DF2 made the structures and vibrations, from starts that learned potentials proposed, and r²SCAN+rVV10, optB88-vdW and RPBE are single points on those structures. optB88-vdW is close kin to rev-vdW-DF2, so their agreement shows little, and RPBE has no dispersion, so it binds large fragments too weakly. A star marks what is adsorbed. Each fragment is alone in its cell on a clean face, where a film that grows is crowded and rough. Energies are electronic, with no zero-point energy unless they say so. The slab is Al32Rh32, with its lowest 32 atoms held, in a cell of 1.01 nm² by 22.5 Å, with a dipole correction. Its k-mesh is 2×2 shifted for structures and 3×3 for energies, which are extrapolated from a Gaussian smearing of 0.2 eV. Each energy had a search for lower electronic states. rev-vdW-DF2's also tested for a magnet, and the other methods have spin only where it found one. Free molecules and solids were relaxed in rev-vdW-DF2 too, in cells and meshes of their own, and each method has one cutoff for them and the slab. Atoms count as bonded within 1.22 times the sum of their covalent radii plus 0.1 Å, and hollows of different stacking aren't told apart. Wavenumbers are with the slab held still, so by the reduced mass the stretch of a bond to one of its atoms is too low, by up to about half where that atom is much the lighter.", "search": "The learned potential PET-MAD relaxed 112 starts, which were made by docking it at random sites. It then tried 64 changes to the lowest. Another learned potential relaxed 144 more starts. DFT relaxed 5 of the proposed structures.", "known_errors": ["Against 9 binding energies of H, O and small molecules on Ru, Rh and Ir, derived from measurements, the mean absolute error was 0.33 eV (29% of the mean size) in rev-vdW-DF2, 0.49 (43%) in r²SCAN+rVV10, 0.33 (29%) in optB88-vdW and 0.29 (25%) in RPBE. In rev-vdW-DF2, all of them were too strong. RPBE's error is mostly that of NH₃ and two alkanes, which it binds too weakly or not at all. In rev-vdW-DF2, 7 differences between them of over 0.2 eV (0.61 on average) were 25% off, and 100% had the right sign. So rev-vdW-DF2 missed our pass mark (0.2 eV and 25%, with differences under 50% off and 85% right in sign). Trends between faces are barely tested. No measured case had a halogen, a precursor or a large ligand, or was on Mo or a compound.", "A random 75 early fragments were searched again, about three times as hard and from another seed. In rev-vdW-DF2 that found a state over 0.1 eV lower (3% of a mean formation energy) in 6 of them, by at most 0.8 eV. The larger ones among them had had about 50 to 65 starts on PET-MAD, where later ones have 112."], "adsorption_energy_eV": {"reaction": "CH3C(CH2)CH3(g) → CH3C(CH2)CH3*", "rev-vdW-DF2": -0.93, "r²SCAN+rVV10": -1.1, "optB88-vdW": -0.89, "RPBE": 0.1, "range": "1.20 eV, 159% of their mean size (0.21 eV without RPBE)", "signs": "differ, but only by RPBE's"}, "formation_energy_eV": {"reaction": "4 CH4(g) → CH3C(CH2)CH3* + 4 H2(g)", "rev-vdW-DF2": 2.37, "r²SCAN+rVV10": 2.6, "optB88-vdW": 2.38, "RPBE": 3.78, "range": "1.41 eV, 51% of their mean size (0.23 eV without RPBE)", "signs": "agree"}, "desorption": {"about": "Whole, by detailed balance with an ideal gas, assuming that every collision sticks with no barrier, on 15 sites a nm². It may react sooner. The adsorbate's atoms vibrate harmonically on a rigid slab, with imaginary modes and those under 50 cm⁻¹ raised to that, which understates the entropy of what is loosely bound.", "°C": [200, 300, 400], "rev-vdW-DF2_zero_point_change_on_adsorbing_eV": 0.03, "free_energy_of_adsorption_at_10_Pa_eV": {"rev-vdW-DF2": [0.38, 0.64, 0.9], "r²SCAN+rVV10": [0.21, 0.47, 0.73], "optB88-vdW": [0.41, 0.68, 0.94]}, "log10_rate_constant_per_s": {"rev-vdW-DF2": [8.1, 9.6, 10.7], "r²SCAN+rVV10": [6.3, 8.1, 9.4], "optB88-vdW": [8.4, 10.0, 11.0], "range": [2.1, 1.9, 1.6]}, "unbound_at_this_structure_or_too_weakly_bound_for_a_rate_in": ["RPBE"]}, "in_rev-vdW-DF2": {"bonded": "C to 1 Rh (×2)", "bonds_to_the_slab_Å": {"C1–Rh(s)": [2.24], "C4–Rh(s)": [2.34]}, "own_bonds_Å": {"C1–C4": 1.41, "C4–C5": 1.51, "C4–C9": 1.51}, "bader_charge_e": -0.16, "bader_charges_e": {"C1": -0.16, "C4": -0.06, "C5": 0.01, "C9": 0.01}, "work_function_eV": {"clean": 5.05, "with_it": 4.3}, "d_band_centre_of_the_bonded_atoms_when_clean_eV": -1.61, "largest_move_of_a_slab_atom_Å": 0.24, "wavenumbers_cm-1": "38 80 86 159 208 289 292 337 377 397 463 786 788 913 947 973 1011 1016 1040 1232 1316 1345 1361 1401 1411 1430 1436 1471 2888 2891 2940 2943 2969 2974 2981 3041", "poses_and_their_eV_above_it_on_the_structures_mesh": [["C to 1 Rh (×2)", 0.0], ["C to 1 Rh (×2)", 0.02], ["no bond to the slab", 0.34]], "structure_Å": "C1 0.00 0.00 2.10; H2 -0.12 -1.06 2.33; H3 1.01 0.37 2.33; C4 -1.10 0.86 2.34; C5 -0.82 2.25 2.87; H6 -0.76 2.19 3.98; H7 -1.63 2.96 2.65; H8 0.12 2.67 2.49; C9 -2.38 0.26 2.88; H10 -2.54 -0.76 2.53; H11 -2.31 0.25 3.99; H12 -3.27 0.87 2.63; Rh(s) -0.71 0.55 0.05"}, "run_times": ["a search for a fragment's poses with the learned potential PET-MAD (76 atoms): 226 s on 16 vCPUs (AMD EPYC).", "relaxations with a learned potential, and not DFT (76 atoms): 25 s on one shared H100.", "rev-vdW-DF2 relaxation of a slab, 6 runs (64 to 76 atoms): 21 to 240 s each on 16 vCPUs (AMD EPYC, Intel Xeon).", "rev-vdW-DF2 single point on a slab, with a search for lower electronic states, 3 runs (64 to 76 atoms): 12 to 524 s each on 16 vCPUs (AMD EPYC, Intel Xeon).", "r²SCAN+rVV10 single point on a slab, with a search for lower electronic states, 2 runs (64 to 76 atoms): 55 to 123 s each on 16 vCPUs (AMD EPYC).", "optB88-vdW single point on a slab, with a search for lower electronic states, 2 runs (64 to 76 atoms): 19 to 27 s each on 16 vCPUs (AMD EPYC).", "RPBE single point on a slab, with a search for lower electronic states, 2 runs (64 to 76 atoms): 16 to 426 s each on 16 vCPUs (AMD EPYC, Intel Xeon).", "rev-vdW-DF2 force constants of an adsorbate by finite differences in the DFT code, 2 runs (76 atoms): 278 to 279 s each on 16 vCPUs (AMD EPYC)."]}